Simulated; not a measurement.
{"formula": "SrCuAs", "space_group": "P6_3/mmc", "property": "point defect", "of": {"defect": "Sr vacancy"}, "method": {"name": "HSE06 supercell at one k-point, with the atoms held where r²SCAN left them after a search in PBEsol, and corrected for its size", "program": "VASP 6.6.1, with our DFT code for the band gap and the permittivities, and pydefect 0.10.1 for the correction", "known_error": "This sort of defect wasn't checked systematically, but donors' levels deeper than 0.1 eV were 0.3 eV from measured ones on average, and anion vacancies' 0.5 eV."}, "notes": ["Charges from +2 to −2 were calculated, in a supercell of 48 atoms whose images lie 11.2 Å apart. There, at one mean-value k-point, away from Γ, VASP relaxed eight defect structures with PBEsol, and then, with r²SCAN, the best at each charge that the defect held. A relaxation stops, often at its first step in the second functional, once it is predicted to gain under 4 meV more in the first or 8 meV in the second, and that gain is counted. One that runs out of steps may have up to 50 meV left. The size correction (after Kumagai and Oba) uses a static permittivity of 16.5 to 19.2 by axis.", "At a charge of 0 or above, the vacancy's holes can bond the anions around it in many ways. So further starting structures brought those anions together, or moved one towards the empty site. The most promising new structures, if any, were also relaxed in r²SCAN, and count where it finds them clearly lower. A still lower one isn't ruled out.", "A shallow level's depth isn't the hybrid's own, since the model takes its mass and permittivity from the study in r²SCAN."], "caution": "Some of these results are doubtful; see the notes after them.", "structure": {"cell": {"a": 4.248, "c": 8.566}, "sites": [["Sr", "2a", 0, 0, 0], ["Cu", "2c", "1/3", "2/3", 0.25], ["As", "2d", "1/3", "2/3", 0.75]], "relaxed_in": "r²SCAN", "starting_structure": "a calculated one from the Materials Project"}, "values": {"host_band_gap_eV": 0.54, "stable_charges": [0, -1, -2], "transition_levels": [{"charges": "0/-1", "above_valence_band_eV": 0.0, "below_conduction_band_eV": 0.54, "kind": "shallow acceptor"}, {"charges": "-1/-2", "above_valence_band_eV": 0.04, "below_conduction_band_eV": 0.5, "kind": "shallow acceptor"}]}, "ground_state": {"method": "r²SCAN", "program": "our DFT code", "energy_above_hull_meV_per_atom": 0, "magnetic_order": "none"}, "notes_on_the_results": {"notes": ["VASP then ran HSE06 on two of the defect's structures and on the perfect cell, with the atoms held. Those are the states that were stable in r²SCAN or might become so, and the hybrid hasn't tested any other charge. The valence-band top is the perfect cell's highest level, moved by r²SCAN's step from its k-point to the true top, and the gap of 0.5 eV is HSE06's by our DFT code.", "As the Fermi level rises through the gap, the defect's charge goes from 0 to −1, then −2. (0/−1) is shallow: no deeper state of its hole was found, and a hydrogen-like model with a calculated band mass of 0.22 free-electron masses binds it by under 0.01 eV. (−1/−2) is shallow: no deeper state of its hole was found, and a hydrogen-like model with a calculated band mass of 0.22 free-electron masses binds it by roughly 0.035 eV. No positive state was found to be stable in the gap.", "Counting from the valence-band top, the study from r²SCAN's energies, in the same gap, has (0/−1) shallow, under 0.01 eV from the valence-band top by a hydrogen-like model; (−1/−2) shallow, about 0.035 eV from the valence-band top by a hydrogen-like model.", "At a charge of −2, its 6 nearest Cu (at first 3.26 Å away) move about 0.05 Å inwards, and its 6 nearest As (at first 3.26 Å away) move about 0.05 Å outwards.", "In HSE06 some of the charge is in a band at a charge of −1, so that state is left out.", "These further numbers aren't settled. A state at a charge of −1 isn't counted, since some of the charge is in a band. If it is counted, then by HSE06's own states, at −1 and −2, (−1/−2) lies 0.05 eV inside the valence band. The energy of so spread a hole depends on the cell. At its one k-point, the perfect crystal's highest filled level lies 0.48 eV below the valence-band top, and the hole gains up to 0.12 eV by exchange with itself.", "With so narrow a gap in r²SCAN the bands are far from parabolic, so the band mass is rough, and so is a shallow level's depth.", "The remaining notes are on the crystal's structure and ground state.", "In r²SCAN, a gap as narrow as this crystal's is often half the real one, or less."]}, "run_times": {"this_property": ["Our DFT code, r²SCAN single point (6 atoms, 81 k-points): 6 s on 4 vCPUs (AMD EPYC).", "Our DFT code, HSE06 single point with band energies, 2 runs (6 atoms, 196 k-points): 44 s (bands at 3 k-points) and 57 s (bands at 1 k-point) on 16 vCPUs (AMD EPYC).", "Our DFT code, r²SCAN single point with band energies (6 atoms, 196 k-points, bands at 4 k-points): 8 s on 4 vCPUs (AMD EPYC).", "Our DFT code, r²SCAN DFPT Γ-point phonons, permittivity and Born charges with their ground state (6 atoms, 405 k-points, further k-points of its own for the field's response): 66 s on 16 vCPUs (AMD EPYC).", "pydefect, finite-size charge corrections, 7 runs: 2 to 5 s each on 4 vCPUs, summing to 19 s.", "Its runs, timed or not, include those on the perfect crystal, and the semilocal search for the defect's structures."]}}